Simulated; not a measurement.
{"formula": "LaTl", "space_group": "Pm-3m", "property": "electron–phonon coupling and superconductivity", "method": {"name": "Harmonic phonons and their coupling to the electrons by linear response in PBEsol, with spin–orbit coupling, and then the isotropic Eliashberg equations, with an assumed μ* of 0.13, the conventional value (arXiv:cond-mat/9604124), which we take at the phonons' root mean square energy", "program": "dft", "known_error": "In our tests on 11 heavy superconductors it gave 0.4 to 3.4 times the measured transition temperatures, and typically 0.8 times."}, "notes": ["The mesh of phonons stands for a supercell 14 Å wide. The electrons' smearing of 0.4 eV, with which the phonons were calculated, can hide a weak charge-density wave. For the sums over the Fermi surface, the phonons and their coupling were interpolated onto a much denser mesh.", "Spin fluctuations are left out, and if they are strong here they would lower the transition, or remove it.", "Our own script gets the gap at 0 K, which is Δ and not 2Δ, from the isotropic transition by Mitrović's fit, the coherence length from that gap, and the penetration depth from λ and the plasma energy, as means over directions for a crystal without defects.", "It's in PBEsol since we don't run r²SCAN's linear response with spin–orbit coupling."], "caution": "Some of these results are doubtful; see the notes after them.", "values": {"electron_phonon_coupling_lambda": 0.47, "lambda_by_the_element_that_moves": {"La": 0.19, "Tl": 0.28}, "three_lowest_branches_share_of_lambda_percent": 73, "most_strongly_coupled_share_of_the_zone_that_gives_half_of_lambda_percent": 19, "superconducting_temperature_K": 0.23, "superconducting_temperature_at_other_mu_star_K": {"0.10": 0.43, "0.16": 0.11}, "superconducting_temperature_anisotropic_K": 0.41, "superconducting_temperature_by_mcmillans_formula_K": 0.3, "superconducting_temperature_by_allen_and_dynes_formula_K": 0.3, "superconducting_gap_meV": 0.036, "london_penetration_depth_nm": 73, "coherence_length_nm": 1500, "sommerfeld_coefficient_with_phonon_enhancement_mJ_per_K2_per_mol_of_formula_units": 6.4, "states_of_both_spins_at_fermi_level_per_eV_per_atom": 0.93, "plasma_energy_eV": 3.3, "root_mean_square_fermi_speed_1e6_m_per_s": 0.37, "coupling_weighted_logarithmic_mean_phonon_energy_meV": 4.7, "coupling_weighted_root_mean_square_phonon_energy_meV": 7.2, "lambda_times_mean_square_phonon_energy_meV2": 24, "phonon_energy_below_which_half_of_lambda_lies_meV": 4.7, "highest_phonon_energy_meV": 16}, "structure": {"cell": {"a": 3.977}, "sites": [["La", "1a", 0, 0, 0], ["Tl", "1b", 0.5, 0.5, 0.5]], "relaxed_in": "r²SCAN", "starting_structure": "a measured one from the Crystallography Open Database"}, "ground_state": {"method": "r²SCAN", "program": "dft", "energy_above_hull_meV_per_atom": 0, "magnetic_order": "none"}, "notes_on_the_results": {"notes": ["The values aren't for the structure given, but for the one to which it relaxes again in PBEsol without spin–orbit coupling, where its volume is 4.3% smaller.", "The anisotropic transition temperature is from equations that let the gap vary over the Fermi surface, and follow the density of states away from the Fermi level. At a quarter of that temperature, the middle 90% of the states at the Fermi level have gaps of 0.032 to 0.081 meV, a spread of 94% of their mean. With a transition under 1 K, that spread is unsure, and isn't among the values.", "With an eighth of the points on the mesh for the Fermi surface, λ comes out 2% higher, and the transition within 0.1 K. The full mesh's density of states is within 3% of the converged one. The phonons' own mesh wasn't refined."]}, "run_times": {"this_property": ["PBEsol single point (2 atoms, 128 k-points): 4 s on 4 vCPUs (AMD EPYC).", "PBEsol relaxation, 2 runs (2 atoms): 7 s (1,458 k-points, 4 steps) and 8 s (3,456 k-points, 3 steps) on 4 vCPUs (AMD EPYC).", "PBEsol+SOC DFPT electron–phonon coupling with its ground state, Boltzmann resistivity and Eliashberg equations (2 atoms, 864 k-points, 32-point q-mesh, 23,328-point fine k- and q-mesh): 6.3 min on 16 vCPUs (AMD EPYC).", "Together these used 1.7 vCPU-hours."]}}